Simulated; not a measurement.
{"formula": "HfPd5Sb", "space_group": "P4/mmm", "property": "orbital make-up of the electronic states", "method": {"name": "r²SCAN, with Löwdin's projections of the states", "program": "our DFT code", "known_error": "In our tests on 61 crystals, our DFT code and VASP agreed within 0.05 eV on a centre and 1 point on a share nine times in ten, but another choice of orbitals often changes a share by 10 to 60% of itself, and typically moves a centre by 0.1 eV, or by 0.3 for an early metal's d and 0.7 for a metal's p."}, "notes": ["Our DFT code projects the states on free atoms' orbitals, made orthogonal by Löwdin's method, and our own script averages over energy, so counts and shares are approximate.", "A shell's centre is the mean energy of the middle 80% of its filled states, over all its element's atoms, and its marks are the means around their 10% and 90% points. Its count includes its share of the bonds, so a formally empty shell has one too.", "Energies are from the Fermi level, and states are counted down to −12 eV, or −17 for Hf 5d, Sb 5s and Sb 5p. A shell may have gaps between its marks, so its centre is a mean and needn't be a level. Weight in a distant band can pull a mark far out, and the centre too.", "Densities of states are of both spins, and are converged to about 5%, except beside narrow peaks and in dips. Those at the Fermi level are averaged over about 0.1 eV, so beside a steep edge they take in its tail.", "The rest of the states lies in shells that aren't named, such as most elements' outer s, or in no orbital, as between the atoms. Most metals' empty p shells aren't projected on, so their neighbours' counts and shares take in part of that weight.", "These states are calculated without spin–orbit coupling, which would split Hf 5d and Sb 5p."], "structure": {"cell": {"a": 4.019, "c": 7.523}, "sites": [["Hf", "1a", 0, 0, 0], ["Pd", "1c", 0.5, 0.5, 0], ["Pd", "4i", 0, 0.5, 0.2599], ["Sb", "1d", 0.5, 0.5, 0.5]], "relaxed_in": "r²SCAN", "starting_structure": "a calculated one from the Alexandria database"}, "values": {"filled_shells": {"Hf 5d": {"electrons_per_atom": 2.7, "centre_eV": -3.74, "lower_mark_eV": -5.7, "upper_mark_eV": -1.2}, "Pd 4d": {"electrons_per_atom": 9.3, "centre_eV": -3.68, "lower_mark_eV": -5.5, "upper_mark_eV": -2.0}, "Sb 5s": {"electrons_per_atom": 1.6, "centre_eV": -10.29, "lower_mark_eV": -11.4, "upper_mark_eV": -3.0}, "Sb 5p": {"electrons_per_atom": 3.4, "centre_eV": -4.2, "lower_mark_eV": -6.3, "upper_mark_eV": -1.0}}, "states_at_the_fermi_level_per_eV_per_atom": 0.3, "mean_states_per_eV_per_atom_in_ranges_from_the_fermi_level": {"−1.5 to 0 eV": 0.28, "−0.3 to 0 eV": 0.37, "0 to 0.3 eV": 0.23, "0 to 1.5 eV": 0.56}, "shares_at_the_fermi_level_percent": {"Pd 4d": 40, "Sb 5p": 21, "Hf 5d": 14, "Sb 5s": 5, "the rest": 20}, "states_at_the_fermi_level_per_eV_per_atom_of_its_element": {"Hf 5d": 0.29, "Pd 4d": 0.17, "Sb 5s": 0.11, "Sb 5p": 0.43}}, "ground_state": {"method": "r²SCAN", "program": "our DFT code", "energy_above_hull_meV_per_atom": 26, "magnetic_order": "none"}, "notes_on_the_results": {"notes": ["Within 1.5 eV of the Fermi level the density of states, per eV and atom and averaged over about 0.1 eV, is highest (1.01) at +0.90 eV. It stays above half of that from +0.48 to +1.28 eV. Within 1.5 eV of the Fermi level it is lowest (0.14) at −0.75 eV."]}, "run_times": {"this_property": ["Our DFT code, r²SCAN single point with density of states (7 atoms, 405 k-points, 2,304-point k-mesh for the density of states): 37 s on 4 vCPUs (AMD EPYC)."]}}